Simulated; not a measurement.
{"formula": "HfCu4Be", "space_group": "R3m", "property": "electric field gradients and quadrupole couplings", "method": {"name": "r²SCAN", "program": "dft", "known_error": "In our tests on 74 crystals, 83 quadrupole couplings of various elements lay typically 10% from the measured ones, and within 25% four times in five, though small ones can be far off."}, "notes": ["The gradients are for atoms at rest. Vzz is the tensor's principal value of largest size. A coupling is the size of eQVzz/h, for the isotope's tabulated quadrupole moment Q (Stone, IAEA, INDC(NDS)-0833, 2021). A site's number counts its element's sites in the structure's order.", "Spin–orbit coupling is left out, which can move the gradients at and beside Hf. In our tests it moved some heavy elements' by next to nothing, and Bi's in Bi₂Se₃ by over half."], "caution": "Some of these results are doubtful; see the notes after them.", "values": {"sites": {"Hf": {"Vzz_1e21_V_per_m2": -4.2, "asymmetry": 0.0, "isotope": "177Hf", "quadrupole_coupling_size_MHz": 343, "highest_NQR_line_MHz": 73.4}, "Cu1": {"Vzz_1e21_V_per_m2": -1.32, "asymmetry": 0.0, "Vzz_axis": "along c (towards a neighbouring Hf)", "isotope": "63Cu", "quadrupole_coupling_size_MHz": 7.0, "highest_NQR_line_MHz": 3.5}, "Cu2": {"Vzz_1e21_V_per_m2": -5.1, "asymmetry": 0.07, "Vzz_axis": "at 47° to its shortest bond (to Be)", "isotope": "63Cu", "quadrupole_coupling_size_MHz": 27.1, "highest_NQR_line_MHz": 13.6}, "Be": {"Vzz_1e21_V_per_m2": -0.23, "asymmetry": 0.0, "isotope": "9Be", "quadrupole_coupling_size_MHz": 0.299, "highest_NQR_line_MHz": 0.15}}}, "structure": {"cell": {"a": 4.792, "c": 11.221}, "sites": [["Hf", "3a", 0, 0, 0], ["Cu", "3a", 0, 0, 0.2524], ["Cu", "9b", 0.1655, 0.8345, 0.4568], ["Be", "3a", 0, 0, 0.6219]], "relaxed_in": "r²SCAN", "starting_structure": "a calculated one, made by putting other elements into a structure from the Materials Project or the Crystallography Open Database and relaxing it with the learned potential PET-OMat"}, "ground_state": {"method": "r²SCAN", "program": "dft", "energy_above_hull_meV_per_atom": 0, "magnetic_order": "none"}, "notes_on_the_results": {"notes": ["By Löwdin's projections, Cu1's d orbitals hold 9.67 electrons, and dxy + dx²−y² − (dxz + dyz)/2 − dz² is −0.01, with z along the axis of Vzz; Cu2's d orbitals hold 9.67 electrons, and dxy + dx²−y² − (dxz + dyz)/2 − dz² is −0.02, with z along the axis of Vzz. These counts move charge from anions to cations, so they compare only between sites with like neighbours, and to about 0.03 electron. A positive imbalance makes Vzz more positive, but uneven p orbitals, which aren't counted, often outweigh it.", "At Hf and Be, a coarser mesh of k-points may change the gradient by up to a quarter, or by 0.04 × 10²¹ V/m² where it is small."]}, "run_times": {"this_property": ["r²SCAN single point with electric field gradients (6 atoms, 18×18×18 k-mesh): 36 s on 16 vCPUs (Intel Xeon).", "r²SCAN single point with electric field gradients (6 atoms, 2,646 k-points): 71 s on 4 vCPUs (Intel Xeon).", "r²SCAN single point (6 atoms, 11×11×11 k-mesh): 39 s on 4 vCPUs (Intel Xeon).", "Together these used 17 vCPU-minutes."]}}